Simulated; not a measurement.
{"formula": "CuCdF4", "space_group": "I4/mcm", "property": "lattice thermal conductivity", "of": {"temperature_K": 600}, "method": {"name": "the phonons' Boltzmann equation with three-phonon, four-phonon and isotope scattering but none by spins, and wave-like tunnelling between branches, on forces from r²SCAN", "program": "The DFT code, phono3py 4.13 and FourPhonon 1.3, with our own scripts for the force constants", "known_error": "In our tests near 300 K, some in PBEsol, crystals that were too anharmonic for this method or had imaginary modes came out at 0.3 to 4 times the measured value."}, "notes": ["The forces are those of the antiferromagnetic state that was calculated, at 0 K. Heat that the spins carry is left out, and so is their scattering of phonons. That scattering would lower the lattice's part, above all where the spins are disordered. In our test at 300 K, MnF₂, MnO and MnTe, and NiO and Fe₂O₃ with a U, came out at 0.7 to 1.4 times their measured conductivities, but Cr₂O₃ at 3.4 times.", "Wavevectors q are in the reciprocal axes of the conventional cell.", "The remaining notes are on the crystal's structure and ground state.", "r²SCAN can choose the wrong magnetic order, or give one to a crystal that really has none."], "caution": "Some of these results are doubtful; see the notes after them.", "structure": {"cell": {"a": 5.333, "c": 10.272}, "sites": [["Cu", "4d", 0, 0.5, 0], ["Cd", "4a", 0, 0, 0.25], ["F", "16l", 0.1815, 0.6815, 0.1277]], "relaxed_in": "r²SCAN", "starting_structure": "a measured one from the Crystallography Open Database"}, "values": {"conductivity_W_per_m_K": null}, "ground_state": {"method": "r²SCAN", "program": "dft", "energy_above_hull_meV_per_atom": 0, "magnetic_order": "antiferromagnetic"}, "notes_on_the_results": {"notes": ["The conductivity isn't settled, since at 600 K the calculated widths of its phonons are on average 9.7% of their frequencies, and we trust this perturbation theory only up to 8%. The fitted force constants give no imaginary phonon.", "The solution itself came to 1.92 W/(m K), as a mean over directions. That and the figures below may be far off, and count as no values. In our tests, crystals that were too anharmonic mostly came out at 0.4 to 0.9 times their measured conductivities, but CuI at 4 times. The force constants were fitted to the forces in 40 randomly displaced supercells, with Born charges found by perturbation theory with PBEsol+U, on the crystal as relaxed in that, with a U of 7 eV on Cu.", "By direction, the solution came to 1.85 W/(m K) in the plane of a and b, and 2.05 along c.", "The heat capacity is 3.27 MJ/(m³ K). In displacements as large as classical thermal motion's, the cubic forces are 29% of the harmonic ones. The strongest bonds set that figure, which says little of a loosely held atom. Over all the modes, most of which carry little heat, the phonons' widths are on average 9.7% of their frequencies. Four-phonon collisions make 21% of the scattering of those that carry the heat.", "Half of the heat is carried by phonons below 51 cm⁻¹, and nine tenths below 235, in a spectrum that reaches 555 and whose widest gap runs from 427 to 456. Half is carried by free paths of over 9.6 nm, in modes that hold 0.71% of the heat capacity. Half is carried by phonons that are faster than 2.4 km/s, and half by those that live longer than 3.4 ps. These medians follow whichever modes still carry the heat, so more scattering can raise them.", "By frequency, in steps of 50 cm⁻¹ from zero, the shares of the heat are 48, 27, 9, 3, 5, 3 and 2%, with 4% above 350. By branch, counted from the lowest at each wavevector, the first 6 carry 21, 28, 23, 1, 2 and 1%, and the other 30 together 23%.", "These are the 8 modes with the largest shares of the heat on this mesh of 810 wavevectors, each with its number of equivalent wavevectors, its frequency, speed and lifetime, and their joint share: branch 2 at q = (1/9, 0, 1/5), ×8, 26 cm⁻¹, 2.7 km/s, 20 ps, 4.5%; branch 3 at q = (1/9, 0, 0), ×4, 34 cm⁻¹, 4.9 km/s, 9.8 ps, 4.5%; branch 3 at q = (1/9, 0, 1/5), ×8, 48 cm⁻¹, 4.9 km/s, 5.6 ps, 4.2%; branch 3 at q = (0, 0, 1/5), ×2, 37 cm⁻¹, 5.6 km/s, 14 ps, 3.9%; branch 1 at q = (1/9, 0, 0), ×4, 16 cm⁻¹, 2.3 km/s, 29 ps, 3.1%; branch 2 at q = (1/9, 0, 0), ×4, 18 cm⁻¹, 2.6 km/s, 21 ps, 2.8%; branch 2 at q = (1/9, 1/9, 1/5), ×8, 32 cm⁻¹, 2.7 km/s, 12 ps, 2.5%; branch 1 at q = (1/9, 0, 1/5), ×8, 24 cm⁻¹, 2.5 km/s, 11 ps, 2.3%. The modes nearest Γ also stand for the longer waves that the mesh misses, so their shares, and those of the lowest frequencies, depend on the mesh. The four-phonon rates are sampled at random, so the lifetime and share of a mode that is scattered mostly that way can be far off.", "It would be 20% higher without four-phonon scattering, the same with one isotope of each element, and the same by relaxation times. Tunnelling between modes gives 28% of it, or 0.55 W/(m K), which is left out of the shares of the heat above. Our own correction for the longest sound waves, which phono3py's mesh samples poorly, gives 10% of the conductivity. In grains of 100 nm, whose walls scatter every phonon, it is 1.69 W/(m K), or 88% as much. That includes 0.55 W/(m K) of tunnelling, which was calculated again with the walls' scattering added to the modes' widths. Of the heat in those grains, tunnelling aside, half is carried below 59 cm⁻¹ and nine tenths below 249, and the lowest three branches carry 67%. With tunnelling, the conductivity within such a grain is 1.64 W/(m K) along a, 1.64 along b and 1.77 along c. Tunnelling isn't calculated again for the mean values without four-phonon scattering and with one isotope of each element, but is held at 0.55 W/(m K).", "By the fitted force constants, the lowest optical mode at Γ is 93 cm⁻¹, moving the atoms mostly along c, with 57% of its kinetic energy on F and 43% on Cu; and the lowest mode of the waves that double the cell, at the zone-boundary point q = (0, 0, 1), is 40 cm⁻¹, moving the atoms mostly perpendicular to c, with 60% of its kinetic energy on F and 40% on Cd. A mode can be low because its atoms are heavy, so these shares needn't show which atom is held most loosely.", "At 600 K its phonons are strongly damped. Heat then also shifts their frequencies, which is left out, and can change the value by a third or more.", "A separate calculation of its harmonic spectrum, by frozen waves, found no imaginary mode at its own wavevectors.", "The remaining notes are on the crystal's structure and ground state.", "Without a U, the gap in r²SCAN of a compound with moments on an open d shell can be several times too narrow."]}, "run_times": {"this_property": ["Drawing of randomly displaced supercells: 1 s on 4 vCPUs (AMD EPYC).", "r²SCAN single point, 44 runs (spin-polarised): from 13 s (72 atoms, 4 k-points) to 70 s (120 atoms, 2×2×2 k-mesh) on 16 vCPUs (AMD EPYC), summing to 24 min.", "PBEsol+U single point, 5 runs (24 atoms, spin-polarised): from 8 s (16 k-points, light settings) to 24 s (128 k-points) on 4 vCPUs (AMD EPYC), summing to 63 s.", "PBEsol+U search for the lowest filling of the orbitals, 2 runs (24 atoms, 8 k-points, spin-polarised, light settings): 6 to 19 s each on 4 vCPUs (AMD EPYC).", "PBEsol+U relaxation (24 atoms, 36 k-points, spin-polarised, 5 steps): 11 s on 16 vCPUs (AMD EPYC).", "PBEsol+U single point with band energies, 2 runs (24 atoms, 128 k-points, spin-polarised): 13 s (bands at 15 k-points) and 14 s (bands at 44 k-points) on 16 vCPUs (AMD EPYC).", "PBEsol+U DFPT permittivity and Born charges with their ground state (24 atoms, 36 k-points, further k-points of its own for the field's response, spin-polarised): 21 s on 16 vCPUs (AMD EPYC).", "phono3py and FourPhonon, phonon Boltzmann transport with three-phonon scattering and randomly sampled four-phonon processes, after a fit of force constants to given forces (12 atoms, 810 three-phonon q-points): 3.7 min on 16 vCPUs (AMD EPYC).", "Together these used 7.8 vCPU-hours."]}}